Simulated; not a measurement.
{"formula": "Hf6CrBi2", "space_group": "P-62m", "property": "magnetic ground state among collinear orders", "method": {"name": "r²SCAN", "program": "dft", "known_error": "On metals of V to Ni other than oxides and halides in our tests, it told rightly whether a magnet has a net moment or is an antiferromagnet in 82 of 96, made strong magnets' net moments 14% too large on average, and gave moments to 13 of 22 that have no magnetic order. Its competing phases and elements may have used any of our builds. Put on one zero, their energies agreed within 0.13 meV per atom in nine of ten, but about one magnetic run in fifty ended in another state."}, "notes": ["The moments are spins alone, and a site's is that within a sphere whose radius is about 0.4 of its atom's shortest bond.", "The values with spin–orbit coupling rest on a further run, with no atom moved and the spins started along c. All the others leave it out.", "The polarisation is averaged over about 0.1 eV.", "Moments that are too large can reverse the polarisation's sign, as they do in iron.", "r²SCAN puts the magnetic metals Cr, Fe and Co too low in energy beside many of their compounds, so one that has been made can seem unstable, most of all where that element is among its competing phases.", "In our tests r²SCAN made most magnetic metals' net moments too large, a few by over half. A weak moment can be several times too large, and even a large one may not be real."], "caution": "Some of these results are doubtful; see the notes after them.", "values": {"magnetic_order": "ferromagnetic", "kind_of_order_is_decided_in_this_method": false, "net_moment_μB_per_formula_unit": 2.49, "magnetisation_T": 0.15, "site_moments_μB": {"Cr": 2.38}, "spin_polarisation_at_fermi_level_percent": 19, "with_spin_orbit": {"sizes_of_spin_moments_μB": {"Cr": 2.33}, "net_spin_moment_μB_per_formula_unit": 2.46}, "without_it_on_the_same_k_points": {"sizes_of_spin_moments_μB": {"Cr": 2.34}, "net_spin_moment_μB_per_formula_unit": 2.46}, "list_of_orders": [{"order": "parallel spins", "energy_meV_per_magnetic_atom": 0}, {"order": "spins opposed in none of the Cr–Cr pairs at 3.76 Å and 2/3 at 7.78 Å", "energy_meV_per_magnetic_atom": 6.9}, {"order": "spins opposed in half of the Cr–Cr pairs at 3.76 Å and none at 7.78 Å", "energy_meV_per_magnetic_atom": 67}, {"order": "spins opposed in all of the Cr–Cr pairs at 3.76 Å and 2/3 at 7.78 Å", "energy_meV_per_magnetic_atom": 107}]}, "structure": {"cell": {"a": 7.784, "c": 3.763}, "sites": [["Hf", "3f", 0.3853, 0, 0], ["Hf", "3g", 0.7621, 0, 0.5], ["Cr", "1a", 0, 0, 0], ["Bi", "2d", "1/3", "2/3", 0.5]], "relaxed_in": "r²SCAN", "starting_structure": "a calculated one from the Open Quantum Materials Database"}, "ground_state": {"method": "r²SCAN", "program": "dft", "energy_above_hull_meV_per_atom": 64}, "notes_on_the_results": {"notes": ["By their coarse meshes of k-points, the list's energies can be several meV off.", "The magnetic order is undecided, since the lowest states are too close to rank with confidence. One of them has opposed spins and no net moment, and the values are for another.", "This is the lowest state found from six collinear starts. The list's distances and energies, per Cr, are from rougher runs with fewer k-points, on the structure relaxed from parallel spins. With the two compared states relaxed and with the full k-points, the best other state lies 3.5 meV per Cr higher. The list leaves out further states, from +113 up."]}}